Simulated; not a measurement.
{"formula": "Ca3BiP", "space_group": "Pnma", "property": "relaxed structure and formation energy", "method": {"name": "r²SCAN+rVV10", "program": "our DFT code", "known_error": "On compounds with a large volume per atom in our tests, it missed measured formation enthalpies by 0.06 eV per atom and volumes by 1.7% on average. Its competing phases and elements may have used one too. Put on one zero, their energies agreed within 0.13 meV per atom in nine of ten, but about one magnetic run in fifty ended in another state."}, "notes": ["A learned potential took the relaxation's first steps, and DFT finished it. No distortion of lower symmetry was looked for, except any that an order of spins or orbitals brings, so the crystal may be unstable against one.", "The values with spin–orbit coupling rest on a further run, with no atom moved. All the others leave it out. In our tests on six compounds, our DFT code and VASP differed by 0.01 eV per atom on average in the coupling's effect on the formation energy.", "The hull is built from a list of measured and predicted phases of these elements, in the same method. Most of those were relaxed by a learned potential and then loosely by DFT, which in a few left the potential's cell as it was.", "Without spin–orbit coupling, which lowers free atoms of Tl, Pb, Bi and Po, the cohesive energy is too high.", "A label such as Ca1 counts that element's sites, in the structure's order.", "The formation energy is relative to fcc Ca, rhombohedral Bi and black P (measured enthalpies usually start from red P or else from white P, which lies higher).", "Without spin–orbit coupling, the gap in r²SCAN+rVV10 of a compound of Pb, Bi or Po can be far wider than the real one, as it is in PbTe and Bi₂Te₃.", "With spin–orbit coupling a gap in r²SCAN+rVV10 is usually too narrow, so it needn't be nearer the real one than the gap without."], "structure": {"cell": {"a": 7.785, "b": 10.643, "c": 7.479}, "sites": [["Ca", "4c", 0.0385, 0.25, 0.0992], ["Ca", "8d", 0.1986, 0.0506, 0.6961], ["Bi", "4c", 0.4391, 0.25, 0.9842], ["P", "4a", 0, 0, 0]], "relaxed_in": "r²SCAN+rVV10", "before_relaxation": {"source": "a calculated one from the Open Quantum Materials Database", "space_group": "Pnma", "cell": {"a": 7.795, "b": 10.731, "c": 7.537}, "sites": [["Ca", "4c", 0.0337, 0.25, 0.0926], ["Ca", "8d", 0.1993, 0.0477, 0.6974], ["Bi", "4c", 0.4423, 0.25, 0.9855], ["P", "4a", 0, 0, 0]]}}, "values": {"formation_energy_eV_per_atom": -1.224, "energy_above_hull_meV_per_atom": 0, "cohesive_energy_eV_per_atom": 3.77, "band_gap_eV": 1.37, "gap_is_direct": true, "least_direct_gap_eV": 1.37, "density_g_per_cm3": 3.86, "volume_Å3_per_atom": 30.98, "magnetic_order": "none", "formation_energy_with_spin_orbit_eV_per_atom": -1.211, "band_gap_with_spin_orbit_eV": 1.08, "least_direct_gap_with_spin_orbit_eV": 1.08, "dimensions_of_bonding": 3, "is_polar": false, "nearest_neighbours_Å": {"Ca–P": 2.78, "Ca–Bi": 3.21}, "neighbours": {"Ca1": "2 P at 2.78 Å (147° apart) and 2 Bi at 3.21 and 3.24 Å [CaP₂Bi₂, with angles of 92, 103, 119 and 147°]", "Ca2": "2 P at 2.80 and 2.82 Å (148° apart) and 3 Bi (1 at 3.23, 1 at 3.56 and 1 at 3.73 Å)", "Bi": "8 Ca at 3.21 to 3.73 Å [1 more Ca at 4.43 Å]", "P": "6 Ca (2 at 2.78, 2 at 2.80 and 2 at 2.82 Å) [PCa₆ octahedron]"}, "shortest_distances_of_other_pairs_Å": {"Ca–Ca": 3.87}, "lowest_mixture_of_other_formulas": [{"formula": "Ca3Bi2", "space_group": "Pnma", "share_of_atoms": 0.5, "formation_energy_eV_per_atom": -1.056, "structure_is_from": "our own calculations"}, {"formula": "Ca3P2", "space_group": "C2/m", "share_of_atoms": 0.5, "formation_energy_eV_per_atom": -1.333, "structure_is_from": "OQMD"}], "energy_above_that_mixture_meV_per_atom": -29}, "notes_on_the_results": {"notes": ["Learned potentials relaxed some other structures of this formula and put them higher, and DFT didn't calculate them. The nearest is in space group Pm-3m, and is estimated to lie about 85 meV per atom higher.", "The relaxed crystal is itself among the listed phases, one from OQMD.", "No moments survive from a start with parallel spins.", "The band gap is direct, at Γ."]}, "run_times": {"relaxation_and_ground_state": ["The learned potential PET-MAD, first guess at the structure, which DFT may not use (20 atoms): 9 s on 4 vCPUs (Intel Xeon).", "Our DFT code, r²SCAN+rVV10 single point, 2 runs (20 atoms): 9 s (72 k-points) and 10 s (3×3×3 k-mesh, spin-polarised) on 16 vCPUs (AMD EPYC).", "Our DFT code, r²SCAN+rVV10 single point (20 atoms, 18 k-points): 18 s on 4 vCPUs (AMD EPYC).", "Our DFT code, r²SCAN+rVV10 relaxation (20 atoms, 3×3×3 k-mesh, 5 steps): 12 s on 16 vCPUs (AMD EPYC).", "Our DFT code, r²SCAN+rVV10 single point with band energies (20 atoms, 3×3×3 k-mesh, bands at 42 k-points): 14 s on 16 vCPUs (AMD EPYC).", "Our DFT code, r²SCAN+rVV10 single point with band energies (20 atoms, 3×3×3 k-mesh, bands at 4 k-points): 21 s on 4 vCPUs (AMD EPYC).", "Our DFT code, r²SCAN+rVV10+SOC single point with band energies, 3 runs (20 atoms, 18 k-points): from 25 s (with a search for the band edges over many further k-points) to 29 s (bands at 11 k-points) on 16 vCPUs (AMD EPYC), summing to 80 s.", "Together these used 37 vCPU-minutes."]}}